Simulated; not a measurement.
{"material": "amorphous SiO₂/largely crystalline HfO₂ with an oxide layer of 75% Pa and 25% In", "family": "dipole layers between amorphous silica and largely crystalline hafnia", "design": {"dopant": "In", "codopant": "Pa", "share": 75}, "added_cations_1e14_per_cm2": {"In": 1.81, "Pa": 5.44}, "method": "Learned potentials made this structure. NEP89 quenched the two films, and PET-MAD relaxed them, and then, with every mass set to 25 u, melted the middle of the stack at 5000 K, held it at 3200 K for 4.5 ps, cooled it to 1400 K in 9 ps and then to 100 K, and relaxed it. r²SCAN at 500 eV (PAW, Γ point, dipole correction) then relaxed it for up to 12 steps, towards 0.12 eV/Å. Atoms tagged 0 stayed where the potentials put them, and those tagged 2 moved as one body. The undoped stacks' and crystalline oxides' values were calculated beforehand in the DFT code, with the same PAW files. A threshold shift is the vacuum step of a blank, which is the same stack with a layer of HfO₂, less this stack's.", "check_against_measurements": "This method missed its check: for six elements, differences between mean shifts were 0.32 V off, where 0.25 was allowed and predicting no change gives 0.44. That supports a large change's direction, and not its size. The other quantities are unchecked. No measured shift was compared for In. No measured shift was compared for Pa.", "limits": "There is no silicon channel, gate metal or fixed charge, and the layer was put at the interface by hand. The potentials have no explicit long-range electrostatics. PET-MAD's energies favour large dipoles more than r²SCAN's do, so it probably exaggerates differences between layers. The slab's free faces can set its gap. The melt's height is fixed by an assumed volume for each oxide, which the added thickness mostly repeats.", "note": "This is one small glass. Its step scatters from glass to glass by 0.6 to 1.2 V, depending on the layer, so only the mean of many is a prediction. A state's shares are as the DFT code divides it among the atoms, and another division would give other shares.", "zero_of_the_shifts": "The blank only adds HfO₂ to HfO₂, which should shift nothing, yet its vacuum step lies 0.26 ± 0.05 V from that of the stack with no layer, for an unknown cause. So the zero of these shifts is unsure by about that much, and those from the blank were mostly more negative than the measured ones. This layer's mean shift is negative from the blank and positive from the stack with no layer, so the calculation doesn't show which way it moves a threshold.", "threshold_shift_of_all_cells_V": {"mean": -0.176, "standard_error": 0.06, "cells": 127, "mean_from_the_stack_with_no_layer": 0.085}, "left_out_of_the_mean_because": "the gap was under 0.2 eV", "r2SCAN": {"vacuum_step_hafnia_less_silica_eV": -2.9, "slab_gap_eV": 0.078, "highest_filled_state_shares": {"O": 0.93, "Si": 0.06, "Hf": 0.0, "Pa": 0.0, "In": 0.0}, "lowest_empty_state_shares": {"O": 0.1, "Si": 0.0, "Hf": 0.01, "Pa": 0.89, "In": 0.0}, "threshold_shift_V": 1.846, "largest_force_left_eV_per_angstrom": 1.291, "dopants": {"In": {"effective_coordination_number": 4.44, "oxygen_bond_angstrom": 2.107, "share_of_its_oxygens_on_Si": 0.3, "share_of_its_oxygens_on_Hf": 0.8}, "Pa": {"effective_coordination_number": 5.34, "oxygen_bond_angstrom": 2.18, "share_of_its_oxygens_on_Si": 0.1, "share_of_its_oxygens_on_Hf": 0.87}}, "Si_O_Si_bridges": 42, "oxygens_on_one_Si": 12, "O_O_bonds": 0}, "structure_from_the_learned_potentials": {"cell_angstrom": [10.5, 10.5, 30.0], "elements": "O Si O O O Si Si Si Si O O Si O O Si O O Si O O O Si O O O O O Si Si Si O O O O O Si O Si O Si O O O Si Si O O O Si Si O O Si O Si O O O O O O Si O O Si O O O O O O Si Hf O O Hf O Hf O Hf O O Hf O Hf O O O O O Hf Hf Hf O O Hf O O O Hf O Hf O Hf O O O O Hf Hf Hf Hf O Hf O O O Hf O O O O O Hf O Hf O O O O Hf O O O O Hf O O O O O Hf O O Pa O Pa O O O Pa O Pa In O In O O O O O O O O O O O O Pa Pa", "tags": "00010110100001111010110111100011010001011100000110011110100001100101011122221121112222111111222122112222111122111222211221212211111221112122221111111111111111111111111111", "positions_angstrom": [[9.705, 2.914, 5.511], [5.353, 4.503, 6.921], [2.316, 9.972, 6.035], [3.926, 3.967, 11.172], [0.91, 6.389, 7.851], [8.659, 3.235, 13.822], [4.939, 0.082, 12.093], [0.956, 6.766, 6.252], [1.326, 6.409, 12.037], [6.154, 0.969, 8.117], [7.594, 1.298, 5.949], [10.492, 2.656, 8.661], [0.578, 3.699, 7.565], [7.847, 8.292, 14.212], [6.705, 2.318, 11.912], [1.621, 6.881, 10.504], [1.562, 10.054, 10.728], [9.18, 1.547, 6.287], [5.057, 10.403, 10.52], [6.654, 5.392, 6.542], [3.75, 3.032, 16.814], [1.933, 0.114, 12.201], [1.204, 1.643, 9.039], [1.123, 10.001, 13.51], [3.094, 8.424, 15.437], [7.502, 1.092, 11.203], [9.437, 2.999, 12.396], [7.882, 5.614, 7.548], [3.874, 9.891, 6.572], [2.011, 6.292, 9.037], [5.778, 8.616, 8.842], [6.646, 6.449, 10.348], [5.508, 2.968, 6.404], [10.342, 7.389, 15.475], [10.183, 0.298, 5.938], [0.75, 9.684, 6.501], [4.953, 0.424, 5.869], [6.995, 7.821, 9.414], [9.308, 1.839, 7.886], [3.94, 3.78, 9.497], [9.681, 0.252, 9.989], [2.613, 6.143, 13.034], [0.666, 5.363, 5.429], [6.073, 1.426, 6.551], [3.725, 6.947, 6.734], [9.153, 5.271, 6.703], [5.13, 4.514, 8.542], [2.536, 4.67, 9.245], [9.879, 4.134, 11.359], [10.303, 4.247, 6.244], [4.221, 5.457, 6.277], [10.06, 3.419, 9.966], [0.705, 0.13, 9.456], [5.311, 7.407, 14.029], [7.37, 5.002, 10.306], [3.804, 10.355, 8.136], [8.768, 5.267, 11.132], [2.442, 7.147, 5.798], [4.506, 8.368, 6.497], [0.769, 9.697, 8.134], [0.193, 8.203, 6.035], [6.291, 8.697, 14.125], [6.034, 9.704, 12.858], [7.91, 7.113, 8.198], [4.909, 0.551, 9.086], [0.206, 7.23, 12.834], [7.689, 4.542, 8.769], [4.194, 2.155, 9.356], [3.37, 6.848, 8.331], [3.458, 10.166, 12.581], [7.877, 8.893, 10.339], [8.489, 10.257, 10.971], [1.195, 6.568, 24.133], [1.187, 2.566, 22.564], [1.195, 5.091, 22.749], [4.693, 1.314, 24.145], [10.378, 4.464, 16.703], [3.775, 6.398, 14.788], [2.945, 5.418, 24.565], [8.255, 7.781, 20.401], [6.49, 3.823, 16.261], [3.41, 8.24, 18.479], [6.442, 3.977, 23.039], [6.445, 0.166, 24.571], [1.191, 1.311, 24.144], [8.191, 10.345, 22.75], [9.743, 6.23, 20.442], [10.044, 8.766, 20.913], [0.914, 0.636, 19.513], [3.569, 0.044, 17.108], [4.74, 8.713, 16.856], [10.028, 8.218, 17.267], [8.193, 6.567, 24.135], [4.69, 7.815, 22.557], [1.193, 10.346, 22.743], [7.268, 0.037, 18.952], [2.942, 2.608, 24.519], [8.188, 2.568, 22.559], [9.139, 9.919, 12.4], [9.952, 5.095, 18.578], [6.446, 7.857, 24.512], [8.192, 1.316, 24.143], [4.694, 10.342, 22.756], [2.943, 3.976, 23.043], [3.516, 1.623, 14.576], [9.967, 3.551, 20.8], [5.863, 9.572, 15.453], [3.349, 1.47, 19.668], [6.443, 9.229, 23.04], [9.942, 9.232, 23.029], [4.788, 2.959, 20.222], [9.727, 8.765, 13.861], [0.597, 6.994, 18.482], [4.694, 6.562, 24.14], [2.937, 7.86, 24.51], [9.935, 2.612, 24.521], [8.189, 7.817, 22.55], [0.96, 7.339, 20.5], [2.893, 6.569, 20.555], [9.944, 5.422, 24.563], [4.692, 5.091, 22.75], [6.237, 1.663, 19.687], [9.943, 7.863, 24.5], [2.588, 10.172, 18.948], [4.69, 2.564, 22.56], [2.942, 9.228, 23.035], [1.268, 3.909, 18.635], [4.328, 4.361, 14.295], [2.863, 9.203, 20.784], [1.141, 1.634, 16.44], [8.07, 2.722, 20.424], [9.944, 0.168, 24.561], [6.443, 5.416, 24.563], [8.708, 0.952, 20.016], [9.964, 9.798, 15.691], [1.861, 3.767, 16.612], [2.938, 0.166, 24.564], [6.44, 3.857, 21.017], [8.192, 5.095, 22.748], [1.195, 7.817, 22.546], [6.44, 2.608, 24.514], [9.941, 3.979, 23.044], [6.564, 6.643, 19.682], [5.168, 6.706, 16.688], [1.383, 2.45, 20.261], [7.732, 0.911, 17.284], [5.144, 2.552, 15.431], [9.253, 2.205, 14.833], [1.175, 9.462, 17.526], [5.066, 4.36, 18.804], [2.04, 10.332, 15.599], [6.689, 3.676, 11.024], [6.597, 5.351, 17.837], [10.499, 5.466, 14.874], [6.626, 9.013, 20.89], [9.535, 1.218, 16.489], [1.452, 3.784, 14.457], [8.578, 8.851, 18.656], [7.099, 2.75, 13.467], [2.43, 5.585, 16.058], [8.743, 4.793, 14.167], [2.96, 3.74, 20.942], [5.699, 9.25, 18.518], [0.793, 4.82, 11.883], [5.205, 1.711, 12.33], [8.595, 6.374, 17.626], [8.215, 4.013, 18.794], [1.86, 1.735, 12.189], [4.561, 7.703, 20.177], [2.821, 3.499, 12.871]]}, "structure_after_r2SCAN": {"cell_angstrom": [10.5, 10.5, 30.0], "elements": "O Si O O O Si Si Si Si O O Si O O Si O O Si O O O Si O O O O O Si Si Si O O O O O Si O Si O Si O O O Si Si O O O Si Si O O Si O Si O O O O O O Si O O Si O O O O O O Si Hf O O Hf O Hf O Hf O O Hf O Hf O O O O O Hf Hf Hf O O Hf O O O Hf O Hf O Hf O O O O Hf Hf Hf Hf O Hf O O O Hf O O O O O Hf O Hf O O O O Hf O O O O Hf O O O O O Hf O O Pa O Pa O O O Pa O Pa In O In O O O O O O O O O O O O Pa Pa", "tags": "00010110100001111010110111100011010001011100000110011110100001100101011122221121112222111111222122112222111122111222211221212211111221112122221111111111111111111111111111", "positions_angstrom": [[9.705, 2.914, 5.511], [5.353, 4.503, 6.921], [2.316, 9.972, 6.035], [4.088, 4.014, 11.132], [0.91, 6.389, 7.851], [8.86, 3.388, 13.931], [5.096, 0.111, 12.131], [0.956, 6.766, 6.252], [1.382, 6.478, 11.955], [6.154, 0.969, 8.117], [7.594, 1.298, 5.949], [10.492, 2.656, 8.661], [0.578, 3.699, 7.565], [8.121, 8.448, 14.346], [6.911, 2.331, 11.983], [1.561, 6.98, 10.434], [1.699, 10.104, 10.7], [9.18, 1.547, 6.287], [5.134, 10.507, 10.56], [6.654, 5.392, 6.542], [4.168, 3.306, 16.771], [2.087, 0.21, 12.138], [1.204, 1.643, 9.039], [1.269, 10.132, 13.445], [3.309, 8.695, 15.305], [7.641, 1.084, 11.271], [9.637, 3.105, 12.515], [7.882, 5.614, 7.548], [3.874, 9.891, 6.572], [2.011, 6.292, 9.037], [5.75, 8.622, 8.933], [6.715, 6.45, 10.389], [5.508, 2.968, 6.404], [10.628, 7.62, 15.452], [10.183, 0.298, 5.938], [0.75, 9.684, 6.501], [4.953, 0.424, 5.869], [6.989, 7.84, 9.411], [9.308, 1.839, 7.886], [3.96, 3.783, 9.468], [9.764, 0.238, 10.009], [2.783, 6.363, 12.8], [0.666, 5.363, 5.429], [6.073, 1.426, 6.551], [3.725, 6.947, 6.734], [9.153, 5.271, 6.703], [5.13, 4.514, 8.542], [2.536, 4.68, 9.307], [9.997, 4.169, 11.363], [10.303, 4.247, 6.244], [4.221, 5.457, 6.277], [10.082, 3.36, 10.014], [0.767, 0.129, 9.442], [5.621, 7.62, 14.786], [7.471, 5.029, 10.318], [3.804, 10.355, 8.136], [8.897, 5.305, 11.108], [2.442, 7.147, 5.798], [4.506, 8.368, 6.497], [0.769, 9.697, 8.134], [0.193, 8.203, 6.035], [6.597, 8.911, 14.27], [6.1, 9.564, 12.858], [7.91, 7.113, 8.198], [4.909, 0.551, 9.086], [0.317, 7.247, 12.894], [7.689, 4.542, 8.769], [4.167, 2.156, 9.352], [3.37, 6.848, 8.331], [3.594, 10.282, 12.636], [7.944, 8.881, 10.343], [8.573, 10.22, 10.956], [2.102, 6.924, 23.822], [2.093, 2.922, 22.254], [2.101, 5.448, 22.438], [5.6, 1.67, 23.834], [10.93, 4.949, 16.651], [3.88, 6.584, 14.476], [3.851, 5.774, 24.254], [9.1, 8.045, 20.093], [6.763, 4.183, 16.141], [3.755, 8.503, 18.305], [7.349, 4.334, 22.728], [7.351, 0.522, 24.261], [2.098, 1.667, 23.834], [9.097, 10.701, 22.44], [10.768, 6.593, 20.387], [10.893, 9.15, 20.561], [1.808, 0.975, 19.502], [4.031, 0.324, 16.779], [4.958, 8.837, 16.605], [10.625, 8.552, 17.197], [9.1, 6.923, 23.825], [5.596, 8.171, 22.247], [2.1, 10.702, 22.433], [7.635, 0.265, 18.637], [3.848, 2.964, 24.208], [9.095, 2.924, 22.248], [9.239, 9.909, 12.389], [10.757, 5.419, 18.638], [7.352, 8.214, 24.202], [9.099, 1.672, 23.832], [5.6, 10.699, 22.445], [3.85, 4.332, 22.732], [3.64, 2.04, 14.517], [10.795, 3.871, 20.452], [6.191, 9.947, 15.452], [4.245, 1.799, 19.414], [7.349, 9.585, 22.73], [10.849, 9.588, 22.718], [5.654, 3.163, 20.103], [10.002, 8.973, 13.889], [1.312, 7.269, 18.244], [5.6, 6.918, 23.829], [3.843, 8.216, 24.199], [10.842, 2.968, 24.21], [9.095, 8.173, 22.24], [1.941, 7.82, 20.133], [3.797, 6.857, 20.334], [10.851, 5.779, 24.252], [5.599, 5.447, 22.439], [7.136, 1.772, 19.898], [10.85, 8.219, 24.189], [3.432, 10.492, 18.749], [5.596, 2.92, 22.249], [3.848, 9.585, 22.724], [2.008, 4.283, 18.435], [4.578, 4.542, 14.106], [3.71, 9.491, 20.572], [1.453, 1.984, 16.418], [8.919, 2.944, 20.093], [10.851, 0.524, 24.25], [7.35, 5.772, 24.253], [9.505, 1.494, 18.829], [10.36, 10.138, 15.703], [2.266, 4.034, 16.364], [3.845, 0.522, 24.253], [7.383, 4.143, 20.692], [9.099, 5.451, 22.437], [2.102, 8.173, 22.236], [7.346, 2.965, 24.203], [10.848, 4.336, 22.733], [7.357, 6.828, 19.827], [5.989, 7.297, 17.63], [2.288, 2.824, 19.989], [7.586, 1.204, 16.934], [5.541, 2.796, 15.431], [9.552, 2.606, 15.102], [1.704, 9.86, 17.449], [5.831, 4.542, 18.668], [2.294, 10.72, 15.511], [6.864, 3.691, 11.116], [7.343, 5.629, 17.882], [10.579, 5.707, 14.733], [7.497, 9.351, 20.54], [9.725, 1.516, 16.775], [1.681, 4.236, 14.367], [9.107, 9.304, 18.397], [7.348, 2.753, 13.559], [3.104, 5.874, 16.011], [8.802, 4.981, 14.154], [3.864, 4.064, 20.661], [5.795, 9.842, 18.455], [0.922, 4.88, 11.828], [5.431, 1.713, 12.458], [9.268, 6.826, 18.012], [8.969, 4.286, 18.564], [2.031, 1.836, 12.142], [5.406, 7.973, 19.848], [3.05, 3.554, 12.833]]}, "run_times": ["melt and quench of 2 cells with the learned potential PET-MAD, 64 runs (170 atoms): 4,447 to 6,312 s each on 4 vCPUs (AMD EPYC).", "r²SCAN relaxation, 128 runs (170 atoms): 335 to 3,341 s each on 16 vCPUs (AMD EPYC, Intel Xeon).", "HSE06 single point, 4 runs (170 atoms): 583 to 734 s each on 16 vCPUs (AMD EPYC)."]}